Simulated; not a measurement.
{"formula": "SrPt4P6", "space_group": "C2/c", "property": "effective masses", "method": {"name": "r²SCAN without spin–orbit coupling or phonons, as the bare bands' conductivity masses, averaged over each edge's carriers at 300 K", "program": "The DFT code and BoltzTraP2 26.3.1", "known_error": "In our tests against HSE06 with spin–orbit coupling, r²SCAN's mean masses were 8% off for the electrons of 12 semiconductors and 13% off for the holes of nine, which were mostly too light."}, "notes": ["A carrier's mass is the harmonic mean over directions.", "The distance to the next band is the least at one k-point, among the states within 0.1 eV of the edge.", "Spin–orbit coupling on its heavy atoms can change the masses markedly.", "Coordinates of k are in the reciprocal axes of the conventional cell."], "structure": {"cell": {"a": 8.299, "b": 8.016, "c": 11.497, "beta": 90.66}, "sites": [["Sr", "4e", 0, 0.0994, 0.25], ["Pt", "4a", 0, 0, 0], ["Pt", "4b", 0, 0.5, 0], ["Pt", "8f", 0.2148, 0.2076, 0.7502], ["P", "8f", 0.1094, 0.4794, 0.6947], ["P", "8f", 0.1376, 0.2461, 0.9488], ["P", "8f", 0.2493, 0.365, 0.447]], "relaxed_in": "r²SCAN", "starting_structure": "a calculated one from the Materials Project"}, "values": {"electron_mass_mₑ": 0.32, "electron_masses_by_direction_mₑ": {"at 8° from [101]": 0.2, "along b": 0.42, "at 26° from [10−1]": 0.52}, "electron_density_of_states_mass_mₑ": 0.55, "effective_density_of_conduction_states_at_300_K_per_cm3": 1e+19, "conduction_bottom_at": "near k = (0.52, 0, 0.01)", "distance_to_the_next_conduction_band_eV": 0.95, "hole_mass_mₑ": 0.5, "hole_masses_by_direction_mₑ": {"at 16° from a": 0.36, "along b": 0.47, "at 16° from the normal to the ab plane": 0.88}, "hole_density_of_states_mass_mₑ": 1.8, "effective_density_of_valence_states_at_300_K_per_cm3": 5.9e+19, "valence_top_at": "near k = (0.82, 0, 0.11)", "distance_to_the_next_valence_band_eV": 0.2}, "ground_state": {"method": "r²SCAN", "program": "dft", "energy_above_hull_meV_per_atom": 0, "magnetic_order": "none"}, "notes_on_the_results": {"notes": ["The remaining notes are on the crystal's structure and ground state.", "At its size, the gap in r²SCAN is typically 20 to 40% too narrow, by our tests, and can be under half the real one."]}, "run_times": {"this_property": ["r²SCAN single point with band energies, 7 runs (22 atoms, 72 k-points): from 11 s (bands at 2 k-points) to 55 s (bands at 256 k-points) on 16 vCPUs (AMD EPYC), summing to 4.5 min.", "BoltzTraP2, band interpolation and Boltzmann transport (22 atoms, 5 bands, 799 irreducible k-points): 34 s on 4 vCPUs (AMD EPYC).", "Together these used 73 vCPU-minutes."]}}